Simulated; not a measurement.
{"formula": "Hf3FeGa3Ge2", "space_group": "P-62m", "property": "altermagnetism and spin splitting", "method": {"name": "r²SCAN", "program": "dft", "known_error": "Its classing of a given order agreed with a second analysis for all 137 antiferromagnets in our tests, so it is as sure as the calculated order and structure."}, "notes": ["The values leave out spin–orbit coupling.", "The remaining notes are on the crystal's structure and ground state.", "r²SCAN puts the magnetic metals Cr, Fe and Co too low in energy beside many of their compounds, so one that has been made can seem unstable, most of all where that element is among its competing phases.", "r²SCAN can give a metal moments that are too large, or that the real one lacks, and can choose the wrong order."], "values": {"is_altermagnet": false, "largest_spin_moment_within_a_sphere_μB": 1.22}, "structure": {"cell": {"a": 6.647, "c": 3.889}, "sites": [["Hf", "3f", 0.3931, 0, 0], ["Fe", "1a", 0, 0, 0], ["Ga", "3g", 0.767, 0, 0.5], ["Ge", "2d", "1/3", "2/3", 0.5]], "relaxed_in": "r²SCAN", "starting_structure": "a calculated one from the Alexandria database"}, "ground_state": {"method": "r²SCAN", "program": "dft", "energy_above_hull_meV_per_atom": 121, "magnetic_order": "antiferromagnetic"}, "notes_on_the_results": {"notes": ["In the calculated order, spins are parallel out to 3.89 Å, and opposed in 2/3 of the Fe–Fe pairs at 6.65 Å and in 2/3 at 7.70 Å. The real crystal's pattern can be another.", "It isn't an altermagnet, since a translation takes one spin's atoms to the other's, which makes the two spins' bands the same at every k-point. None of the orders that were searched is one."]}}